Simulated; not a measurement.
{"formula": "Ni2InGeO6", "space_group": "P1", "property": "magnetic ordering temperature, exchange couplings and magnons", "method": {"name": "r²SCAN+U (U = 2.4 eV on Ni) fit to collinear orders' energies, with a classical Monte Carlo", "program": "The DFT code and UppASD 6.0.2", "known_error": "On oxides and fluorides with a U it was mostly too low, and came within a quarter of the measured ordering temperature for 7 of 9 in our first test but only 1 of 11 in a second, where it gave 0.1 to 2 times the measured one, and it was far too high for a ferromagnetic iodide."}, "notes": ["The couplings are from the energies of collinear orders, with the relaxed crystal held. 28 runs were made, in cells of up to 20 atoms. The k-meshes have 90 to 210 points.", "The magnons are from linear spin-wave theory without anisotropy.", "The Curie–Weiss temperature is much rougher than an ordering temperature, and can have the wrong sign where couplings compete.", "A coupling's neighbours are the number of such pairs that an atom of its first site has, on average.", "With a U the couplings and magnons may still be too strong. Classical spins order too low, which can hide that in the temperature.", "An element's sites are numbered as they come in the structure.", "The remaining notes are on the crystal's structure and ground state.", "In our tests on oxides of divalent Mn or Ni, the gap in r²SCAN with a U was mostly too narrow, by up to 1.8 eV.", "r²SCAN+U can choose the wrong magnetic order, or give one to a crystal that really has none."], "caution": "Some of these results are doubtful; see the notes after them.", "values": {"neel_temperature_K": 117, "mean_field_temperature_K": 180, "curie_weiss_temperature_K": 59, "model_keeps_the_order": true, "magnon_bandwidth_meV": 116, "fastest_magnon_speed_km_per_s": 11, "slowest_magnon_speed_km_per_s": 8.9, "mean_spins_with_what_they_induce_μB": {"Ni1": 1.0, "Ni2": 2.0}, "chief_couplings": [{"pair": "Ni1–Ni2", "distance_Å": 3.56, "neighbours": 1, "spins": "parallel", "J_meV": 4.0}, {"pair": "Ni1–Ni2", "distance_Å": 3.6, "neighbours": 1, "spins": "parallel", "J_meV": 4.1}, {"pair": "Ni1–Ni2", "distance_Å": 3.71, "neighbours": 1, "spins": "opposed", "J_meV": -2.2}, {"pair": "Ni1–Ni2", "distance_Å": 3.78, "neighbours": 1, "spins": "parallel", "J_meV": 14.5}, {"pair": "Ni1–Ni2", "distance_Å": 3.78, "neighbours": 1, "spins": "parallel", "J_meV": 10.0}, {"pair": "Ni1–Ni2", "distance_Å": 3.9, "neighbours": 1, "spins": "opposed", "J_meV": -12.8}, {"pair": "Ni1–Ni1", "distance_Å": 5.04, "neighbours": 2, "spins": "opposed", "J_meV": 1.2}, {"pair": "Ni1–Ni1", "distance_Å": 5.13, "neighbours": 2, "spins": "opposed", "J_meV": 1.0}, {"pair": "Ni1–Ni1", "distance_Å": 5.4, "neighbours": 2, "spins": "parallel", "J_meV": 0.9}]}, "structure": {"cell": {"a": 4.993, "b": 5.043, "c": 5.401, "alpha": 62.63, "beta": 89.74, "gamma": 61.43}, "sites": [["Ni", "1a", 0, 0, 0], ["Ni", "1a", 0.4922, 0.0226, 0.4655], ["In", "1a", 0.2086, 0.5864, 0.6138], ["Ge", "1a", 0.6927, 0.6116, 0.0723], ["O", "1a", 0.0703, 0.1508, 0.253], ["O", "1a", 0.2958, 0.0766, 0.7996], ["O", "1a", 0.425, 0.506, 0.2722], ["O", "1a", 0.6251, 0.5116, 0.7882], ["O", "1a", 0.7895, 0.8068, 0.2593], ["O", "1a", 0.8809, 0.8331, 0.798]], "relaxed_in": "r²SCAN+U (U = 2.4 eV on Ni)", "starting_structure": "a calculated one from the Alexandria database"}, "ground_state": {"method": "r²SCAN+U", "program": "dft", "energy_above_hull_meV_per_atom": 76, "magnetic_order": "antiferromagnetic"}, "notes_on_the_results": {"notes": ["They are fitted to E = −Σ J e·e over pairs of unit vectors, so a positive J favours parallel spins. There are 16 couplings, out to 5.4 Å, which take in those of longer bonds. Of the couplings, 7 are too small to tell from none, and taken as none. The fit misses the energies by 0.55 meV per spin, where those energies span 47 meV per spin. With only 7 of the couplings it misses by 1.0, so the others may be standing in for something else, and the results are rough.", "All of one atom's couplings add up to: Ni1 +45.3, Ni2 +47.6 meV. In such a sum each counts as positive where it favours this order. In the model, parallel spins lie 13 meV per spin above this order, with the structure held.", "In the model this order is stable against every small turn, so no spiral, canting or other order lies lower.", "With the same couplings, quantum spins that all had one S would have mean-field and Curie–Weiss temperatures (S + 1)/S times as large as these classical ones. But the model's moments differ in size, and if the real spins do too, no such factor holds."]}, "run_times": {"this_property": ["r²SCAN+U single point, 28 runs (spin-polarised): from 15 s to 31 s (both of those: 20 atoms, 108 k-points) on 16 vCPUs (AMD EPYC), summing to 11 min.", "UppASD, classical Heisenberg Monte Carlo temperature scan with the model's ground state and spin waves (4 spins and 18 couplings per cell, supercells of some thousands of spins): 28 s on 16 vCPUs (AMD EPYC).", "Together these used 2.9 vCPU-hours."]}}